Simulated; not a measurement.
{"formula": "Sr3Ag2Sc2O5S2", "space_group": "I4/mmm", "property": "orbital make-up of the electronic states", "method": {"name": "r²SCAN, with Löwdin's projections of the states", "program": "our DFT code", "known_error": "In our tests on 61 crystals, our DFT code and VASP agreed within 0.05 eV on a centre and 1 point on a share nine times in ten, but another choice of orbitals often changes a share by 10 to 60% of itself, and typically moves a centre by 0.1 eV, or by 0.3 for an early metal's d and 0.7 for a metal's p."}, "notes": ["Our DFT code projects the states on free atoms' orbitals, made orthogonal by Löwdin's method, and our own script averages over energy, so counts and shares are approximate.", "A shell's centre is the mean energy of the middle 80% of its filled states, over all its element's atoms, and its marks are the means around their 10% and 90% points. Its count includes its share of the bonds, so a formally empty shell has one too.", "What a shell has below the lowest energy that is counted, as in the 2s bands of N, O and F, is left out, so its count can be short.", "Energies are from the valence-band top, and states are counted down to −12 eV. A shell may have gaps between its marks, so its centre is a mean and needn't be a level. Weight in a distant band can pull a mark far out, and the centre too.", "The shares of the highest filled and the lowest empty state are means over any states that are degenerate with them. Those within 0.3 eV can differ, since a flatter band nearby can outweigh that state.", "The empty d shell of Sr is projected on for the shares, and not for the counts.", "The d shells of Sr and Sc are wide enough to take in part of the neighbours' states, so their weight in the filled states can be too high.", "The remaining notes are on the crystal's structure and ground state.", "r²SCAN puts Cu's and Ag's filled d levels too high, so such a compound's gap is typically 0.8 to 1.5 eV too narrow, and can close."], "caution": "Some of these results are doubtful; see the notes after them.", "values": {"filled_shells": {"Ag 4d": {"electrons_per_atom": 9.8, "centre_eV": -3.5, "lower_mark_eV": -4.7, "upper_mark_eV": -1.6}, "Sc 3d": {"electrons_per_atom": 1.3, "centre_eV": -2.94, "lower_mark_eV": -3.7, "upper_mark_eV": -2.0}, "O 2p": {"electrons_per_atom": 5.1, "centre_eV": -2.38, "lower_mark_eV": -3.5, "upper_mark_eV": -1.2}, "S 3p": {"electrons_per_atom": 5.1, "centre_eV": -2.34, "lower_mark_eV": -4.6, "upper_mark_eV": -0.5}}, "shares_within_0.3_eV_of_the_valence_band_top_percent": {"S 3p": 67, "Ag 4d": 21, "O 2p": 6, "Sr 4d": 3, "the rest": 2}, "shares_within_0.3_eV_of_the_conduction_band_bottom_percent": {"S 3p": 27, "O 2p": 4, "Sr 4d": 2, "Sc 3d": 1, "the rest": 65}, "shares_of_the_highest_filled_state_percent": {"S 3p": 71, "Ag 4d": 20, "O 2p": 6, "Sr 4d": 1, "the rest": 1}, "shares_of_the_lowest_empty_state_percent": {"S 3p": 24, "O 2p": 2, "Sc 3d": 2, "Sr 4d": 1, "the rest": 71}}, "structure": {"cell": {"a": 4.109, "c": 27.168}, "sites": [["Ag", "4d", 0, 0.5, 0.25], ["Sr", "2a", 0, 0, 0], ["Sr", "4e", 0, 0, 0.1368], ["Sc", "4e", 0, 0, 0.4275], ["O", "2b", 0, 0, 0.5], ["O", "8g", 0, 0.5, 0.0816], ["S", "4e", 0, 0, 0.3136]], "relaxed_in": "r²SCAN", "starting_structure": "a calculated one from the Open Quantum Materials Database"}, "ground_state": {"method": "r²SCAN", "program": "our DFT code", "energy_above_hull_meV_per_atom": 60, "magnetic_order": "none"}, "notes_on_the_results": {"notes": ["The rest of the states lies in shells that aren't named, such as most elements' outer s, or in no orbital, as between the atoms. At the conduction-band bottom it is so large that the named shells are a poor description. Most metals' empty p shells aren't projected on, so their neighbours' counts and shares take in part of that weight."]}, "run_times": {"this_property": ["Our DFT code, r²SCAN single point with density of states, 2 runs (14 atoms, 6×6×6 k-mesh, 14×14×14 k-mesh for the density of states): 21 to 26 s each on 16 vCPUs (AMD EPYC).", "Of these, the runs added for the analysis of the shells (methods run: r²SCAN) used 5.6 vCPU-minutes.", "Of these, the runs added for the analysis of the band edges (methods run: r²SCAN) used 6.9 vCPU-minutes.", "A calculation may also rest on runs that weren't added for it."]}}